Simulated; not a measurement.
{"formula": "CaAg2NpS4", "space_group": "I-4m2", "property": "effective masses", "method": {"name": "r²SCAN without spin–orbit coupling or phonons, as the bare bands' conductivity masses, averaged over each edge's carriers at 300 K", "program": "The DFT code and BoltzTraP2 26.3.1", "known_error": "We have no test on magnets or on bands as narrow as its electrons', whose masses depend strongly on the functional, and whose real carriers often hop as small polarons."}, "notes": ["A carrier's mass is the harmonic mean over directions.", "The distance to the next band is the least at one k-point, among the states within 0.1 eV of the edge.", "A density-of-states mass is that of one band with both spins which would hold as many carriers.", "The moments are held in their order, which a real crystal may have lost at 300 K. Another order, even of nearly the same energy, can halve or double a heavy mass.", "In reality an actinide's 5f bands are much changed by spin–orbit coupling and by correlation, which are left out, so the figures for any edge that is made of them are only a rough guide.", "Coordinates of k are in the reciprocal axes of the conventional cell.", "The remaining notes are on the crystal's structure and ground state.", "A partly filled 5f shell has several states in r²SCAN, and a calculation can end in one that is up to 0.1 eV per atom above the lowest, with another gap and another ranking of the magnetic orders.", "The ground state's moments on neptunium are the spins alone, without the orbital moments that spin–orbit coupling brings. The real moments on neptunium, and their order, may be quite different, or they may vanish.", "r²SCAN puts the filled 5f levels of neptunium too high and the empty ones too low, so the real gap may be much wider than r²SCAN's.", "The ground state's two gaps alone don't show whether spin–orbit coupling has inverted the bands.", "With spin–orbit coupling a gap in r²SCAN is usually too narrow, unless the bands are inverted, so it needn't be nearer the real one than the gap without.", "r²SCAN can choose the wrong magnetic order, or give one to a crystal that really has none."], "caution": "Some of these results are doubtful; see the notes after them.", "structure": {"cell": {"a": 5.455, "c": 11.819}, "sites": [["Ag", "2a", 0, 0, 0], ["Ag", "2c", 0, 0.5, 0.25], ["Ca", "2b", 0, 0, 0.5], ["Np", "2d", 0, 0.5, 0.75], ["S", "4e", 0, 0, 0.2607], ["S", "4f", 0, 0.5, 0.5241]], "relaxed_in": "r²SCAN", "starting_structure": "a calculated one from the Alexandria database"}, "values": {"electron_mass_mₑ": 3.2, "electron_masses_by_direction_mₑ": {"in the ab plane": 2.3, "along c": 15}, "electron_density_of_states_mass_mₑ": 3.1, "effective_density_of_conduction_states_at_300_K_per_cm3": 1.4e+20, "conduction_bottom_at": "zone-boundary point k = (0.5, 0.5, 0.5)", "distance_to_the_next_conduction_band_of_its_spin_eV": 0.03, "distance_to_the_conduction_bottom_of_the_other_spin_eV": 0.89, "hole_mass_mₑ": 0.72, "hole_masses_by_direction_mₑ": {"in the ab plane": 0.49, "along c": 18}, "hole_density_of_states_mass_mₑ": 1.7, "effective_density_of_valence_states_at_300_K_per_cm3": 5.5e+19, "valence_top_at": "zone-boundary point k = (0.5, 0.5, 0.5)", "distance_to_the_next_valence_band_of_its_spin_eV": 0.01, "distance_to_the_valence_top_of_the_other_spin_eV": 0.02}, "ground_state": {"method": "r²SCAN", "program": "dft", "energy_above_hull_meV_per_atom": 23, "magnetic_order": "ferromagnetic"}, "notes_on_the_results": {"notes": ["Spin–orbit coupling, which is left out, takes much of r²SCAN's gap, so the real masses may be far from these, and even several times lighter.", "HSE06 puts the conduction bottom at zone-boundary point k = (0.5, 0.5, 0), so the electrons' masses may differ from these.", "HSE06 puts the valence top at zone-boundary point k = (0.5, 0.5, 0), so the holes' masses may differ from these.", "The gap of these bands, 0.25 eV, is well under HSE06's, 0.61, so their edges may be other states than the real ones, or have other shapes."]}, "run_times": {"this_property": ["r²SCAN single point with band energies (8 atoms, 256 k-points, bands at 38 k-points, spin-polarised): 1.8 min on 4 vCPUs (Intel Xeon).", "r²SCAN single point with band energies, 5 runs (8 atoms, 256 k-points, spin-polarised): from 33 s (bands at 165 k-points) to 59 s (bands at 320 k-points) on 16 vCPUs (Intel Xeon), summing to 3.6 min.", "BoltzTraP2, band interpolation and Boltzmann transport (8 atoms, 7 bands, 665 irreducible k-points): 16 s on 4 vCPUs (AMD EPYC).", "Together these used 66 vCPU-minutes."]}}